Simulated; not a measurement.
{"material": "V₃Ge on ZnO(10-10)", "family": "contacts to zinc oxide and gallium oxide", "design": {"semiconductor": "ZnO", "face": "(10-10)", "contact": "V3Ge"}, "name": "V₃Ge on ZnO(10-10)", "semiconductor": "ZnO", "semiconductor_face": "(10-10)", "contact": "V3Ge", "contact_structure": "relaxed from COD 1538974", "contact_space_group": "Pm-3n", "spin": "none, so any magnetic order is left out", "terminating_element": null, "segregated_element": null, "method": "Periodic cells of alternating semiconductor and contact, each with two interfaces and its own orientation of the contact, which takes the strain. The learned potential PET-MAD chose each cell's endings and arrangement. Our DFT code then relaxed all but the semiconductor's middle in r²SCAN (PAW, 480 eV). A barrier joins r²SCAN's Fermi level to the bulk's HSE06 band edges through the electrostatic potential in that middle, with spin–orbit coupling in the valence edge. It and the interface energy are means of the cell's two interfaces. The interface energy is against the bulk semiconductor and the strained contact, whose strain energy is the learned potential's, at the chemical potentials given, and against the pure element for any added atoms. A relaxation has settled once its forces are under 0.12 eV/Å and the next step promises under 0.03 eV, or once they are under 0.35 eV/Å and two steps have gained under 0.03 eV.", "check_against_measurements": {"summary": "This method failed its comparison with measurements on such contacts. Against published electron barriers of 28 contacts on ZnO and β-Ga₂O₃, it was 0.57 eV off (root mean square), and 0.28 eV too low on average. The difference between two contacts was 0.75 eV off, which is worse than the 0.25 eV of predicting none, as it makes barriers vary with the metal far more than measured ones do. Compounds and interface energies are unchecked. That comparison came before the search was made to favour stoichiometric faces, and a rerun of most of its cases was still worse than predicting none. The calculated gaps of ZnO and β-Ga₂O₃ are only 2.50 and 4.19 eV, against a measured 3.35 (as quoted in Allen's thesis, University of Canterbury, 2008) and 4.88 (as quoted by Mock et al., Physical Review B 96, 245205, 2017), so hole barriers are probably too low. So these values are this method's, and aren't known to be a real contact's.", "properties": {}}, "notes": ["a negative interface energy may mean that the two crystals gain by reacting, or may come from a free chemical potential's being put in the middle of its range. The barrier is that of the arrangements found, and another search could give a different one", "every interface is clean and at 0 K; the search lets the outer 3 to 4 Å of each crystal mix, which for a reactive metal can take up most or all of the contact, as that may be only 11 Å thick", "the search is short and can miss the lowest arrangement, and the barriers have no image lowering or band bending", "the k-mesh is shifted to leave out the zone's centre, so states at a band's very edge aren't sampled; a negative barrier means that the Fermi level lies in the band, and its size is rough", "VASP supplied the band edges' small steps from the k-mesh to the true extrema, and the spin–orbit shift"], "caution": "Some of these results are doubtful; see the notes after them.", "electron_barrier_eV": -0.13, "hole_barrier_eV": 2.63, "hse06_band_gap_eV": 2.5, "interface_energy_J_per_m2": -0.4, "values_are": "means over the cells", "cells_without_a_result": 0, "barrier_standard_error_eV": 0.27, "barrier_standard_error_is": "from the 0.27 eV by which such a contact's cells usually scatter", "chemical_potentials_against_the_elements_eV": {"Zn": -1.64, "O": -1.64, "V": -0.26, "Ge": -0.77}, "cells": [{"contact_face": "(100)", "contact_strains_percent": [4.0, -3.3], "area_angstrom2": 67.7, "formula": "Ge15O63V48Zn55", "electron_barrier_eV": -0.13, "hole_barrier_eV": 2.63, "interface_energy_J_per_m2": -0.4, "k_mesh": [4, 4, 1], "largest_force_eV_per_angstrom": 0.115, "relaxation_settled": true, "thickest_mixed_layer_angstrom": 1.3, "contact_atoms": 63, "contact_atoms_over_3.6_angstrom_from_the_semiconductors": 31, "structure_from_the_learned_potential": {"lattice_angstrom": [[-6.478, 0.0, 0.0], [-3.239, -10.451, 0.0], [-1.785, 0.133, 33.169]], "species": ["V", "V", "V", "V", "V", "Ge", "Ge", "V", "V", "Ge", "V", "O", "V", "O", "V", "O", "V", "Zn", "V", "Zn", "O", "O", "O", "O", "Zn", "O", "O", "O", "Zn", "Zn", "Zn", "Zn", "Zn", "O", "O", "Zn", "O", "Zn", "O", "O", "O", "O", "O", "Zn", "Zn", "Zn", "Zn", "Zn", "O", "Zn", "O", "Zn", "O", "Zn", "O", "Zn", "O", "Zn", "O", "Zn", "O", "Zn", "O", "Zn", "O", "Zn", "O", "Zn", "O", "Zn", "O", "Zn", "O", "Zn", "O", "Zn", "O", "Zn", "O", "Zn", "O", "Zn", "O", "Zn", "O", "Zn", "O", "Zn", "O", "Zn", "O", "Zn", "O", "Zn", "O", "Zn", "O", "Zn", "O", "Zn", "O", "Zn", "O", "Zn", "O", "Zn", "O", "Zn", "O", "Zn", "O", "O", "Zn", "Zn", "O", "Zn", "O", "Zn", "O", "O", "Zn", "Zn", "Zn", "Zn", "O", "O", "O", "V", "O", "O", "O", "V", "O", "O", "Zn", "V", "V", "V", "Ge", "V", "V", "Ge", "V", "V", "Ge", "V", "V", "V", "V", "V", "V", "Ge", "Ge", "Ge", "V", "V", "V", "V", "V", "V", "V", "V", "V", "Ge", "Ge", "Ge", "V", "V", "V", "V", "V", "V", "V", "V", "V", "Ge", "Ge", "Ge", "V", "V", "V"], "cartesian_positions_angstrom": [[-1.561, -2.313, -13.802], [-7.91, -9.343, -13.608], [-4.872, -5.875, -13.395], [-2.201, -5.219, -12.846], [-5.46, -1.488, -12.792], [-3.156, -7.776, -12.707], [-6.48, -3.89, -12.722], [-3.909, -10.182, -12.688], [-5.585, -8.448, -12.611], [-3.079, -0.59, -12.584], [-3.84, -3.11, -12.604], [-3.838, -4.918, -11.965], [-7.378, -7.064, -12.014], [-5.58, -6.591, -11.583], [-1.222, -2.016, -11.442], [-6.245, -0.817, -11.199], [-8.298, -9.65, -10.86], [-7.964, -4.925, -10.393], [-4.692, -5.206, -10.319], [-5.083, -9.653, -10.305], [-7.804, -7.815, -10.305], [-4.628, -3.243, -10.26], [-1.604, -2.915, -9.887], [-3.609, -0.006, -9.564], [-3.343, -2.005, -9.47], [-3.224, -5.462, -9.382], [-3.165, -9.578, -9.381], [-6.3, -5.028, -9.294], [-6.113, -7.558, -9.28], [-3.59, -7.668, -9.203], [-6.201, -2.909, -9.162], [-6.453, 0.016, -7.606], [-3.313, 0.02, -7.52], [-6.413, -1.983, -7.523], [-3.246, -1.99, -7.506], [-3.218, -5.299, -7.315], [-6.504, -7.277, -7.374], [-6.461, -5.326, -7.293], [-3.253, -7.252, -7.319], [-4.876, -9.898, -6.635], [-1.603, -4.563, -6.56], [-4.838, -4.58, -6.532], [-8.132, -9.872, -6.544], [-1.61, -2.563, -6.595], [-4.812, -2.59, -6.5], [-8.116, -7.912, -6.474], [-4.878, -7.934, -6.457], [-1.619, -5.211, -4.642], [-8.096, -7.186, -4.656], [-4.857, -5.226, -4.627], [-4.862, -7.201, -4.656], [-8.1, -10.452, -4.646], [-4.857, -1.978, -4.665], [-4.858, -10.458, -4.684], [-1.616, -1.988, -4.713], [-3.239, -7.831, -3.74], [-3.239, -9.811, -3.74], [-6.478, -7.831, -3.74], [-6.478, -9.811, -3.74], [-6.478, -2.605, -3.74], [-6.478, -4.585, -3.74], [-3.239, -2.605, -3.74], [-3.239, -4.585, -3.74], [-6.478, -5.218, -1.87], [-6.478, -7.198, -1.87], [-3.239, -5.218, -1.87], [-3.239, -7.198, -1.87], [-6.478, -10.444, -1.87], [-3.239, -1.973, -1.87], [-3.239, -10.444, -1.87], [-6.478, -1.973, -1.87], [-8.097, -7.831, -0.935], [-8.097, -9.811, -0.935], [-4.858, -7.831, -0.935], [-4.858, -9.811, -0.935], [-4.858, -2.605, -0.935], [-4.858, -4.585, -0.935], [-1.619, -2.605, -0.935], [-1.619, -4.585, -0.935], [-4.858, -5.218, 0.935], [-4.858, -7.198, 0.935], [-1.619, -5.218, 0.935], [-8.097, -7.198, 0.935], [-4.858, -10.444, 0.935], [-1.619, -1.973, 0.935], [-8.097, -10.444, 0.935], [-4.858, -1.973, 0.935], [-6.478, -7.831, 1.87], [-6.478, -9.811, 1.87], [-3.239, -7.831, 1.87], [-3.239, -9.811, 1.87], [-3.239, -2.605, 1.87], [-3.239, -4.585, 1.87], [-6.478, -2.605, 1.87], [-6.478, -4.585, 1.87], [-3.239, -5.218, 3.74], [-3.239, -7.198, 3.74], [-6.478, -5.218, 3.74], [-6.478, -7.198, 3.74], [-3.239, -10.444, 3.74], [-6.478, -1.973, 3.74], [-6.478, -10.444, 3.74], [-3.239, -1.973, 3.74], [-4.852, -7.826, 4.639], [-4.86, -9.815, 4.732], [-8.098, -7.839, 4.603], [-8.102, -9.822, 4.719], [-1.623, -2.634, 4.63], [-1.605, -4.597, 4.671], [-4.856, -2.638, 4.624], [-4.878, -4.605, 4.666], [-8.026, -7.206, 6.464], [-8.248, -10.441, 6.56], [-1.498, 0.01, 6.578], [-4.951, -1.944, 6.503], [-4.853, -5.229, 6.558], [-1.561, -1.944, 6.521], [-1.672, -5.219, 6.577], [-4.769, -7.232, 6.55], [-3.274, -4.434, 7.191], [-6.486, -2.82, 7.264], [-6.437, -7.876, 7.305], [-3.255, -2.553, 7.38], [-3.121, -7.763, 7.43], [-6.528, -9.888, 7.545], [-6.497, -4.706, 7.575], [-3.249, -9.75, 7.659], [-3.228, -0.388, 9.113], [-6.308, -7.243, 9.124], [-1.858, -5.475, 9.329], [-8.818, -7.916, 9.346], [-6.562, -5.528, 9.538], [-1.496, -0.268, 9.642], [-5.098, -4.21, 9.733], [-3.396, -2.825, 9.726], [-3.315, -9.406, 9.809], [-7.245, -8.141, 10.654], [-2.369, -6.507, 10.807], [-4.895, -0.448, 11.038], [-0.904, -1.337, 11.174], [-5.714, -3.098, 11.201], [-4.786, -7.473, 11.273], [-4.196, -4.955, 11.256], [-5.674, -9.911, 11.233], [-1.649, -3.876, 11.322], [-6.519, -5.705, 12.153], [-3.314, -2.174, 12.22], [-3.202, -9.24, 12.256], [-4.076, -6.551, 13.551], [-7.341, -3.027, 13.567], [-7.354, -10.001, 13.422], [-8.117, -7.425, 13.35], [-4.908, -3.97, 13.523], [-1.644, -0.463, 13.502], [-5.686, -8.325, 13.532], [-2.437, -4.868, 13.515], [-5.645, -1.353, 13.416], [-3.254, -9.143, 14.628], [-6.536, -5.733, 14.659], [-3.268, -2.22, 14.616], [-4.1, -4.883, 15.848], [-0.855, -1.377, 15.828], [-7.363, -8.321, 15.834], [-4.891, -7.428, 15.868], [-1.642, -3.982, 15.863], [-4.89, -0.457, 15.808], [-2.405, -6.562, 15.854], [-5.672, -3.053, 15.847], [-5.677, -9.995, 15.826], [-3.252, -9.165, 17.06], [-6.519, -5.727, 17.125], [-3.265, -2.216, 16.986], [-4.129, -6.566, 18.234], [-7.317, -3.048, 18.171], [-7.369, -10.009, 18.206], [-8.161, -7.434, 18.262], [-4.893, -3.955, 18.171], [-1.649, -0.453, 18.148], [-5.718, -8.344, 18.167], [-2.42, -4.86, 18.203], [-5.643, -1.358, 18.171]]}, "structure_relaxed_in_r2scan": {"lattice_angstrom": [[-6.478, 0.0, 0.0], [-3.239, -10.451, 0.0], [-2.039, -0.008, 33.244]], "species": ["V", "V", "V", "V", "V", "Ge", "Ge", "V", "V", "Ge", "V", "O", "V", "O", "V", "O", "V", "Zn", "V", "Zn", "O", "O", "O", "O", "Zn", "O", "O", "O", "Zn", "Zn", "Zn", "Zn", "Zn", "O", "O", "Zn", "O", "Zn", "O", "O", "O", "O", "O", "Zn", "Zn", "Zn", "Zn", "Zn", "O", "Zn", "O", "Zn", "O", "Zn", "O", "Zn", "O", "Zn", "O", "Zn", "O", "Zn", "O", "Zn", "O", "Zn", "O", "Zn", "O", "Zn", "O", "Zn", "O", "Zn", "O", "Zn", "O", "Zn", "O", "Zn", "O", "Zn", "O", "Zn", "O", "Zn", "O", "Zn", "O", "Zn", "O", "Zn", "O", "Zn", "O", "Zn", "O", "Zn", "O", "Zn", "O", "Zn", "O", "Zn", "O", "Zn", "O", "Zn", "O", "Zn", "O", "O", "Zn", "Zn", "O", "Zn", "O", "Zn", "O", "O", "Zn", "Zn", "Zn", "Zn", "O", "O", "O", "V", "O", "O", "O", "V", "O", "O", "Zn", "V", "V", "V", "Ge", "V", "V", "Ge", "V", "V", "Ge", "V", "V", "V", "V", "V", "V", "Ge", "Ge", "Ge", "V", "V", "V", "V", "V", "V", "V", "V", "V", "Ge", "Ge", "Ge", "V", "V", "V", "V", "V", "V", "V", "V", "V", "Ge", "Ge", "Ge", "V", "V", "V"], "cartesian_positions_angstrom": [[-1.234, -2.198, -13.891], [-7.683, -9.274, -13.677], [-4.568, -5.698, -13.447], [-1.848, -5.108, -12.936], [-5.206, -1.296, -12.808], [-2.875, -7.602, -12.861], [-6.129, -3.733, -12.772], [-3.699, -10.055, -12.77], [-5.335, -8.346, -12.725], [-2.808, -0.522, -12.654], [-3.509, -3.013, -12.882], [-3.39, -4.701, -11.96], [-7.169, -7.128, -11.831], [-5.384, -6.506, -11.763], [-1.033, -1.984, -11.498], [-6.116, -0.721, -11.245], [-8.145, -9.715, -10.749], [-8.007, -5.018, -10.361], [-4.755, -4.898, -10.679], [-4.87, -9.32, -10.347], [-7.806, -7.802, -10.214], [-4.712, -3.19, -9.976], [-1.579, -2.92, -9.968], [-3.593, -0.041, -9.634], [-3.274, -2.02, -9.491], [-3.333, -5.525, -9.54], [-3.066, -9.541, -9.355], [-6.311, -5.2, -9.292], [-6.031, -7.482, -9.168], [-3.303, -7.543, -9.241], [-6.342, -3.056, -9.001], [-6.457, 0.034, -7.608], [-3.28, 0.075, -7.568], [-6.452, -1.956, -7.452], [-3.236, -1.927, -7.505], [-3.273, -5.217, -7.51], [-6.481, -7.247, -7.278], [-6.47, -5.295, -7.304], [-3.221, -7.182, -7.303], [-4.863, -9.874, -6.617], [-1.652, -4.543, -6.593], [-4.833, -4.536, -6.539], [-8.107, -9.855, -6.56], [-1.645, -2.548, -6.557], [-4.802, -2.549, -6.516], [-8.115, -7.888, -6.455], [-4.822, -7.903, -6.463], [-1.628, -5.2, -4.688], [-8.095, -7.174, -4.621], [-4.852, -5.216, -4.663], [-4.858, -7.192, -4.633], [-8.097, -10.445, -4.67], [-4.856, -1.967, -4.653], [-4.859, -10.446, -4.697], [-1.62, -1.973, -4.677], [-3.239, -7.831, -3.74], [-3.239, -9.811, -3.74], [-6.478, -7.831, -3.74], [-6.478, -9.811, -3.74], [-6.478, -2.605, -3.74], [-6.478, -4.585, -3.74], [-3.239, -2.605, -3.74], [-3.239, -4.585, -3.74], [-6.478, -5.218, -1.87], [-6.478, -7.198, -1.87], [-3.239, -5.218, -1.87], [-3.239, -7.198, -1.87], [-6.478, -10.444, -1.87], [-3.239, -1.973, -1.87], [-3.239, -10.444, -1.87], [-6.478, -1.973, -1.87], [-8.097, -7.831, -0.935], [-8.097, -9.811, -0.935], [-4.858, -7.831, -0.935], [-4.858, -9.811, -0.935], [-4.858, -2.605, -0.935], [-4.858, -4.585, -0.935], [-1.619, -2.605, -0.935], [-1.619, -4.585, -0.935], [-4.858, -5.218, 0.935], [-4.858, -7.198, 0.935], [-1.619, -5.218, 0.935], [-8.097, -7.198, 0.935], [-4.858, -10.444, 0.935], [-1.619, -1.973, 0.935], [-8.097, -10.444, 0.935], [-4.858, -1.973, 0.935], [-6.478, -7.831, 1.87], [-6.478, -9.811, 1.87], [-3.239, -7.831, 1.87], [-3.239, -9.811, 1.87], [-3.239, -2.605, 1.87], [-3.239, -4.585, 1.87], [-6.478, -2.605, 1.87], [-6.478, -4.585, 1.87], [-3.239, -5.218, 3.74], [-3.239, -7.198, 3.74], [-6.478, -5.218, 3.74], [-6.478, -7.198, 3.74], [-3.239, -10.444, 3.74], [-6.478, -1.973, 3.74], [-6.478, -10.444, 3.74], [-3.239, -1.973, 3.74], [-4.85, -7.814, 4.672], [-4.858, -9.804, 4.714], [-8.099, -7.835, 4.622], [-8.098, -9.815, 4.693], [-1.619, -2.627, 4.653], [-1.607, -4.589, 4.644], [-4.858, -2.643, 4.641], [-4.881, -4.609, 4.66], [-8.023, -7.201, 6.468], [-8.218, -10.419, 6.556], [-1.485, 0.038, 6.586], [-4.96, -1.926, 6.495], [-4.903, -5.216, 6.593], [-1.553, -1.924, 6.521], [-1.684, -5.213, 6.569], [-4.77, -7.221, 6.572], [-3.292, -4.428, 7.154], [-6.484, -2.794, 7.318], [-6.436, -7.868, 7.354], [-3.259, -2.549, 7.347], [-3.113, -7.715, 7.481], [-6.498, -9.887, 7.528], [-6.553, -4.686, 7.562], [-3.219, -9.711, 7.622], [-3.24, -0.401, 9.117], [-6.407, -7.184, 9.142], [-1.997, -5.316, 9.542], [-8.866, -7.859, 9.39], [-6.613, -5.471, 9.621], [-1.482, -0.158, 9.619], [-5.116, -4.27, 9.662], [-3.369, -2.856, 9.694], [-3.279, -9.41, 9.809], [-7.263, -8.177, 10.676], [-2.376, -6.544, 10.988], [-4.868, -0.419, 11.084], [-0.886, -1.336, 11.125], [-5.655, -3.082, 11.157], [-4.793, -7.484, 11.282], [-4.179, -4.963, 11.186], [-5.628, -9.914, 11.247], [-1.578, -3.877, 11.292], [-6.451, -5.675, 12.174], [-3.26, -2.174, 12.171], [-3.205, -9.235, 12.267], [-4.036, -6.556, 13.525], [-7.286, -3.026, 13.524], [-7.309, -10.002, 13.457], [-8.066, -7.443, 13.379], [-4.839, -3.971, 13.484], [-1.611, -0.472, 13.498], [-5.619, -8.342, 13.526], [-2.371, -4.88, 13.453], [-5.616, -1.358, 13.391], [-3.217, -9.152, 14.652], [-6.482, -5.722, 14.656], [-3.231, -2.221, 14.595], [-4.055, -4.89, 15.831], [-0.836, -1.394, 15.817], [-7.325, -8.348, 15.803], [-4.854, -7.432, 15.853], [-1.604, -3.971, 15.824], [-4.861, -0.482, 15.812], [-2.362, -6.538, 15.836], [-5.635, -3.051, 15.795], [-5.65, -9.988, 15.848], [-3.241, -9.193, 17.062], [-6.482, -5.722, 17.108], [-3.205, -2.215, 16.96], [-4.09, -6.554, 18.185], [-7.274, -3.029, 18.166], [-7.346, -10.033, 18.204], [-8.126, -7.471, 18.203], [-4.821, -3.958, 18.096], [-1.625, -0.469, 18.15], [-5.682, -8.358, 18.162], [-2.325, -4.845, 18.188], [-5.64, -1.353, 18.168]]}}], "notes_on_the_results": {"known_limit": "This design's search didn't favour stoichiometric faces.", "notes": ["in cell 1 one or more of the contact's atoms have at least four O neighbours, as in their oxide, which the mixed layer's thickness can miss; the barrier is that of this reacted interface", "in cell 1 the two interfaces together hold much more O than the semiconductor's formula gives, as the search could add and remove atoms; a real contact with less O to draw on could have another barrier", "the chemical potentials given are in the middle of the range that the two crystals allow; the search could add or remove atoms at those, as if from a reservoir, and the interface energy includes what that gained; had the two crystals been their only source, with pure elements left over, the same cells would give about 1.2 J/m², or less if those elements reacted in turn", "at electron barriers under 0.37 eV the Fermi level is inside r²SCAN's own conduction band, whose electrons may hold the barrier up"]}, "run_times": ["structure search with the learned potential PET-MAD (181 atoms): 746 s on 16 vCPUs (Intel Xeon).", "r²SCAN relaxation in our DFT code (181 atoms): 846 s on 16 vCPUs (Intel Xeon).", "r²SCAN single point in our DFT code (181 atoms): 1,070 s on 16 vCPUs (AMD EPYC)."]}